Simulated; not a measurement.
{"formula": "RbEuCl3", "space_group": "Pnma", "property": "orbital make-up of the electronic states", "method": {"name": "r²SCAN+rVV10, with Löwdin's projections of the states", "program": "our DFT code", "known_error": "In our tests on 61 crystals, our DFT code and VASP agreed within 0.05 eV on a centre and 1 point on a share nine times in ten, but another choice of orbitals often changes a share by 10 to 60% of itself, and typically moves a centre by 0.1 eV, or by 0.3 for an early metal's d and 0.7 for a metal's p."}, "notes": ["Our DFT code projects the states on free atoms' orbitals, made orthogonal by Löwdin's method, and our own script averages over energy, so counts and shares are approximate.", "A shell's centre is the mean energy of the middle 80% of its filled states, over all its element's atoms, and its marks are the means around their 10% and 90% points. Its count includes its share of the bonds, so a formally empty shell has one too.", "Energies are from the valence-band top, and states are counted down to −12 eV, or −17 for Rb 4p, Eu 5d and Cl 3p. A shell may have gaps between its marks, so its centre is a mean and needn't be a level. Weight in a distant band can pull a mark far out, and the centre too.", "The shares of the highest filled and the lowest empty state are means over any states that are degenerate with them. Those within 0.3 eV can differ, since a flatter band nearby can outweigh that state.", "The d shell of Eu is wide enough to take in part of the neighbours' states, so its weight in the filled states can be too high.", "These states are calculated without spin–orbit coupling, which would split Eu 4f and Rb 4p.", "The remaining notes are on the crystal's structure and ground state.", "r²SCAN can make the volume of a compound of divalent Eu 5% too small.", "r²SCAN puts europium's filled 4f states too high, so the real gap may be much wider than r²SCAN's.", "r²SCAN+rVV10 can choose the wrong magnetic order, or give one to a crystal that really has none."], "caution": "Some of these results are doubtful; see the notes after them.", "structure": {"cell": {"a": 7.925, "b": 10.825, "c": 7.475}, "sites": [["Rb", "4c", 0.0723, 0.25, 0.4754], ["Eu", "4a", 0, 0, 0], ["Cl", "4c", 0.468, 0.25, 0.6052], ["Cl", "8d", 0.1986, 0.5537, 0.6926]], "relaxed_in": "r²SCAN+rVV10", "starting_structure": "a calculated one from the Open Quantum Materials Database"}, "values": {"filled_shells": {"Rb 4p": {"electrons_per_atom": 6.0, "centre_eV": -12.74, "lower_mark_eV": -12.8, "upper_mark_eV": -12.7}, "Eu 5d": {"electrons_per_atom": 0.9, "centre_eV": -5.67, "lower_mark_eV": -6.4, "upper_mark_eV": -5.1}, "Eu 4f": {"electrons_per_atom": 7.0, "centre_eV": -0.11, "lower_mark_eV": -0.2, "upper_mark_eV": 0.0}, "Cl 3p": {"electrons_per_atom": 5.5, "centre_eV": -5.32, "lower_mark_eV": -6.0, "upper_mark_eV": -4.8}}, "shares_within_0.3_eV_of_the_valence_band_top_percent": {"Eu 4f": 99, "Cl 3p": 1}, "shares_within_0.3_eV_of_the_conduction_band_bottom_percent": {"Eu 5d": 6, "Cl 3p": 1, "the rest": 92}, "shares_of_the_highest_filled_state_percent": {"Eu 4f": 97, "Cl 3p": 3}, "shares_of_the_lowest_empty_state_percent": {"Eu 5d": 2, "the rest": 98}, "other_spins_edge_below_the_valence_band_top_eV": 4.73, "other_spins_edge_above_the_conduction_band_bottom_eV": 0.18, "top_and_bottom_have_opposite_spins": false}, "ground_state": {"method": "r²SCAN+rVV10", "program": "our DFT code", "energy_above_hull_meV_per_atom": 38, "magnetic_order": "ferromagnetic", "kind_of_order_is_decided_in_this_method": false}, "notes_on_the_results": {"notes": ["The highest energy at which Rb 4p holds most of the states is −12.64 eV, and the next band begins 6.05 eV above that.", "The rest of the states lies in shells that aren't named, such as most elements' outer s, or in no orbital, as between the atoms. At the conduction-band bottom it is so large that the named shells are a poor description. Most metals' empty p shells aren't projected on, so their neighbours' counts and shares take in part of that weight.", "The remaining notes are on the crystal's structure and ground state.", "The magnetic order is undecided, since the lowest states are too close to rank with confidence."]}, "run_times": {"this_property": ["Our DFT code, r²SCAN+rVV10 single point with density of states (20 atoms, 48 k-points, 280-point k-mesh for the density of states, spin-polarised): 3.5 min on 16 vCPUs (Intel Xeon)."]}}